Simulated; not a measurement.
{"formula": "La4IrPd", "space_group": "C2/c", "property": "Bader charges", "method": {"name": "r²SCAN, with Bader's analysis of the density", "program": "our DFT code", "known_error": "In our tests on over 100 crystals, our DFT code's and VASP's mean charges of an element differed by 0.01 e in the median, and by about 0.3 e at most, in perchlorates, where our DFT code's match a calculation with all the electrons."}, "notes": ["Sites are numbered by element in the order of the structure's list, and are given only where an element's atoms differ by 0.05 e or more.", "A Bader charge is not an oxidation state: in a salt it's usually smaller, and in an alloy it also counts how the atoms share the space.", "Our own script averages the atoms' charges, and gives any maximum of the density on a bond between two like atoms of a non-metal or metalloid to those atoms.", "Electrons between the atoms, as in an electride, count as an atom's unless the density has a maximum there.", "The values leave out spin–orbit coupling."], "values": {"mean_charges_e": {"La": 1.03, "Ir": -2.25, "Pd": -1.88}, "charges_of_unlike_sites_e": {"La1": 0.82, "La2": 1.24}, "mean_basin_volumes_Å3": {"La": 30.1, "Ir": 36.4, "Pd": 35.4}}, "structure": {"cell": {"a": 8.646, "b": 15.227, "c": 7.249, "beta": 126.28}, "sites": [["La", "8f", 0.2276, 0.2129, 0.2307], ["La", "8f", 0.2425, 0.0391, 0.7455], ["Ir", "4e", 0, 0.0911, 0.25], ["Pd", "4e", 0, 0.5992, 0.25]], "relaxed_in": "r²SCAN", "starting_structure": "a calculated one from the Alexandria database"}, "ground_state": {"method": "r²SCAN", "program": "our DFT code", "energy_above_hull_meV_per_atom": 58, "magnetic_order": "none"}, "run_times": {"this_property": ["Our DFT code, r²SCAN single point with Bader charges (12 atoms, 245 k-points): 28 s on 16 vCPUs (Intel Xeon)."]}}